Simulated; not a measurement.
{"formula": "BaTiV2O8", "space_group": "C2/m", "property": "relaxed structure and formation energy", "method": {"name": "r²SCAN", "program": "dft", "known_error": "On oxides and halides in our tests, it missed measured formation enthalpies by 0.07 eV per atom and volumes by 1% on average. Its competing phases and elements may have used one too. Put on one zero, their energies agreed within 0.13 meV per atom in nine of ten, but about one magnetic run in fifty ended in another state."}, "notes": ["A learned potential took the relaxation's first steps, and DFT finished it. No distortion of lower symmetry was looked for, except any that an order of spins or orbitals brings, so the crystal may be unstable against one.", "The hull is built from a list of measured and predicted phases of these elements, in the same method. Most of those were relaxed by a learned potential and then loosely by DFT, which in a few left the potential's cell as it was.", "In our tests the cohesive energies of 22 transition metals missed by 0.4 eV per atom on average, and a compound carries its elements' errors in proportion.", "A label such as O1 counts that element's sites, in the structure's order.", "The formation energy is relative to bcc Ba, ω-Ti (lower in r²SCAN than its usual form), bcc V and O₂ molecules.", "Our list of phases has no other structure of this formula, so none was compared.", "In our tests on thirteen oxides of pentavalent V, the gap in r²SCAN was from 13% narrower than the measured one to 30% wider, and more often wider."], "structure": {"cell": {"a": 8.729, "b": 5.576, "c": 7.579, "beta": 93.56}, "sites": [["Ba", "2a", 0, 0, 0], ["Ti", "2c", 0, 0, 0.5], ["V", "4i", 0.369, 0, 0.7093], ["O", "4i", 0.2172, 0, 0.5583], ["O", "4i", 0.3131, 0, 0.9141], ["O", "8j", 0.0224, 0.2419, 0.3158]], "relaxed_in": "r²SCAN", "before_relaxation": {"source": "a guess, made by putting other elements into another crystal's structure, and relaxing or resizing it with learned potentials", "space_group": "C2/m", "cell": {"a": 8.81, "b": 5.575, "c": 7.566, "beta": 92.87}, "sites": [["Ba", "2a", 0, 0, 0], ["Ti", "2c", 0, 0, 0.5], ["V", "4i", 0.3662, 0, 0.7115], ["O", "4i", 0.2138, 0, 0.5628], ["O", "4i", 0.3121, 0, 0.9197], ["O", "8j", 0.0257, 0.2413, 0.3158]]}}, "values": {"formation_energy_eV_per_atom": -2.978, "energy_above_hull_meV_per_atom": 0, "cohesive_energy_eV_per_atom": 6.21, "band_gap_eV": 2.77, "gap_is_direct": false, "least_direct_gap_eV": 2.84, "density_g_per_cm3": 3.74, "volume_Å3_per_atom": 15.34, "magnetic_order": "none", "dimensions_of_bonding": 3, "is_polar": false, "nearest_neighbours_Å": {"V–O": 1.66, "Ti–O": 1.92, "Ba–O": 2.74}, "neighbours": {"Ba": "10 O (4 at 2.74, 2 at 2.85 and 4 at 3.28 Å)", "Ti": "6 O (2 at 1.92 and 4 at 1.96 Å) [TiO₆ octahedron, angles 87 to 93°]", "V": "4 O (1 at 1.66, 1 at 1.70 and 2 at 1.74 Å) [VO₄ tetrahedron]", "O1": "1 V at 1.70 Å and 1 Ti at 1.92 Å (V–O–Ti 151°)", "O2": "1 V at 1.66 Å and 3 Ba (1 at 2.85 and 2 at 3.28 Å)", "O3": "1 V at 1.74 Å, 1 Ti at 1.96 Å (V–O–Ti 137°) and 1 Ba at 2.74 Å"}, "shortest_distances_of_other_pairs_Å": {"Ti–V": 3.44, "Ba–V": 3.69, "Ba–Ti": 3.79}, "lowest_mixture_of_other_formulas": [{"formula": "BaV2O6", "space_group": "C222", "share_of_atoms": 0.75, "formation_energy_eV_per_atom": -2.843, "structure_is_from": "the Materials Project"}, {"formula": "TiO2", "space_group": "I4_1/amd", "share_of_atoms": 0.25, "formation_energy_eV_per_atom": -3.326, "structure_is_from": "the Materials Project"}], "energy_above_that_mixture_meV_per_atom": -14}, "notes_on_the_results": {"notes": ["Through its 10 O, Ba shares edges with 6 Ba, 2 Ti and 4 V, and corners with 2 V. Through its 6 O, Ti shares edges with 2 Ba, and corners with 6 V. Through its 4 O, V shares edges with 2 Ba, and corners with 1 Ba and 3 Ti.", "The TiO₂ in the mixture lies 14 meV per atom below its usual form, which is in space group P4_2/mnm (COD 9001681).", "The relaxed crystal is itself among the listed phases, one built by analogy with a form of BaTiP₂O₈.", "No moments survive from a start with parallel spins.", "The band gap is indirect, from a point near k = (0.2, 0, −0.36) to Γ. The least direct gap lies at Γ. Here k is in the reciprocal axes of the conventional cell."]}, "run_times": {"relaxation_and_ground_state": ["The learned potential PET-OMat, first guess at the structure, which DFT may not use (12 atoms): 8 s on 4 vCPUs (Intel Xeon).", "r²SCAN single point, 2 runs (12 atoms): 11 s (48 k-points, spin-polarised) and 15 s (196 k-points) on 4 vCPUs (AMD EPYC).", "r²SCAN relaxation (12 atoms, 48 k-points, 7 steps): 16 s on 4 vCPUs (AMD EPYC).", "r²SCAN single point with band energies (12 atoms, 48 k-points, bands at 104 k-points): 8 s on 16 vCPUs (AMD EPYC).", "r²SCAN single point with band energies (12 atoms, 48 k-points, bands at 44 k-points): 15 s on 4 vCPUs (AMD EPYC).", "Together these used 6.5 vCPU-minutes."]}}